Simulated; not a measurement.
{"material": "Nb₃Ga on In₂AsP(001)", "family": "metallic compounds on III–V and II–VI semiconductors", "design": {"semiconductor": "In2AsP", "face": "(001)", "contact": "Nb3Ga"}, "name": "Nb₃Ga on In₂AsP(001)", "semiconductor": "In2AsP", "semiconductor_face": "(001)", "contact": "Nb3Ga", "contact_structure": "relaxed from COD 1522559", "contact_space_group": "Pm-3n", "spin": "none, so any magnetic order is left out", "terminating_element": null, "segregated_element": null, "method": "Periodic cells of alternating semiconductor and contact, each with two interfaces and its own orientation of the contact, which takes the strain. The learned potential PET-MAD chose each cell's endings and arrangement. Our DFT code then relaxed all but the semiconductor's middle in r²SCAN (PAW, 480 eV). A barrier joins r²SCAN's Fermi level to the bulk's HSE06 band edges through the electrostatic potential in that middle, with spin–orbit coupling in the valence edge. It and the interface energy are means of the cell's two interfaces. The interface energy is against the bulk semiconductor and the strained contact, whose strain energy is the learned potential's, at the chemical potentials given, which are in the middle of any range that is left free, and against the pure element for any added atoms. That with no reservoir has each cell at the potentials that favour it least, of those that the two crystals allow with the difference between the two mixed elements held as given. A relaxation has settled once its forces are under 0.12 eV/Å and the next step promises under 0.03 eV, or once they are under 0.35 eV/Å and two steps have gained under 0.03 eV.", "check_against_measurements": {"summary": "This method failed its comparison with measurements on such contacts. Against 47 published barriers of cleanly laid contacts on III–V crystals, nearly all pure metals and two on an antimony-covered face, it was 0.30 eV off (root mean square), and 0.19 eV too low on average. The difference between two contacts on one crystal was 0.22 eV off, which is worse than the 0.17 eV of predicting none, though the difference between two semiconductors under one metal did beat that. These compounds, the ordered alloys and interface energies are unchecked. So these values are this method's, and aren't known to be a real contact's.", "properties": {}}, "notes": ["arsenic's chemical potential is against its layers as r²SCAN relaxed them, which lie much further apart than in grey arsenic", "every interface is clean and at 0 K; the search lets the outer 3 to 4 Å of each crystal mix, which for a reactive metal can take up most or all of the contact, as that may be only 11 Å thick", "the search is short and can miss the lowest arrangement, and the barriers have no image lowering or band bending", "the k-mesh is shifted to leave out the zone's centre, so states at a band's very edge aren't sampled; a negative barrier means that the Fermi level lies in the band, and its size is rough", "VASP supplied the band edges' small steps from the k-mesh to the true extrema, and the spin–orbit shift", "the two mixed elements' chemical potentials differ as the energies of formation of InAs and InP do, or as nearly as the contact allows", "In₂AsP is an ordered crystal, which stands for the alloy with equal parts"], "caution": "Some of these results are doubtful; see the notes after them.", "electron_barrier_eV": 0.01, "hole_barrier_eV": 0.74, "hse06_band_gap_eV": 0.75, "interface_energy_J_per_m2": -0.23, "interface_energy_with_no_reservoir_J_per_m2": 0.18, "values_are": "means over the cells", "cells_without_a_result": 0, "barrier_standard_error_eV": 0.14, "barrier_standard_error_is": "from the 0.14 eV by which such a contact's cells usually scatter", "chemical_potentials_against_the_elements_eV": {"In": -0.37, "As": -0.39, "P": -0.37, "Nb": -0.16, "Ga": -0.47}, "cells": [{"contact_face": "(110)", "contact_strains_percent": [0.8, -5.0], "area_angstrom2": 108.3, "formula": "As29Ga18In54Nb73P32", "electron_barrier_eV": 0.01, "hole_barrier_eV": 0.74, "interface_energy_J_per_m2": -0.23, "rough_electron_barriers_at_the_semiconductors_upper_and_lower_faces_from_the_field_in_its_middle_eV": [-0.1, 0.12], "k_mesh": [4, 2, 1], "largest_force_eV_per_angstrom": 0.176, "relaxation_settled": true, "thickest_mixed_layer_angstrom": 1.4, "contact_atoms": 91, "contact_atoms_over_3.6_angstrom_from_the_semiconductors": 54, "structure_from_the_learned_potential": {"lattice_angstrom": [[0.0, 8.496, 0.0], [-12.742, 0.0, 0.0], [4.295, 1.947, 42.509]], "species": ["Ga", "Ga", "Ga", "Ga", "Ga", "Ga", "Nb", "Nb", "Nb", "Nb", "Nb", "Nb", "Nb", "Nb", "Nb", "Nb", "Nb", "Nb", "Nb", "Nb", "Nb", "Nb", "Nb", "Nb", "P", "P", "P", "P", "P", "P", "Nb", "P", "In", "In", "In", "In", "In", "In", "As", "As", "As", "As", "As", "As", "In", "In", "In", "In", "In", "In", "P", "P", "P", "P", "P", "P", "In", "In", "In", "In", "In", "In", "As", "As", "As", "As", "As", "As", "In", "In", "In", "In", "In", "In", "P", "P", "P", "P", "P", "P", "In", "In", "In", "In", "In", "In", "As", "As", "As", "As", "As", "As", "In", "In", "In", "In", "In", "In", "P", "P", "P", "P", "P", "P", "In", "In", "In", "In", "In", "In", "As", "As", "As", "As", "As", "As", "In", "In", "In", "In", "In", "In", "P", "P", "P", "P", "P", "P", "In", "In", "In", "In", "In", "In", "As", "As", "As", "As", "As", "P", "Nb", "Nb", "Nb", "Nb", "Nb", "Nb", "Nb", "Nb", "Nb", "Nb", "Nb", "Nb", "Nb", "Nb", "Nb", "Nb", "Nb", "Nb", "Ga", "Ga", "Ga", "Ga", "Ga", "Ga", "Nb", "Nb", "Nb", "Nb", "Nb", "Nb", "Nb", "Nb", "Nb", "Nb", "Nb", "Nb", "Nb", "Nb", "Nb", "Nb", "Nb", "Nb", "Ga", "Ga", "Ga", "Ga", "Ga", "Ga", "Nb", "Nb", "Nb", "Nb", "Nb", "Nb", "Nb", "Nb", "Nb", "Nb", "Nb", "Nb", "Nb", "Nb", "Nb", "Nb", "Nb", "Nb"], "cartesian_positions_angstrom": [[-8.492, 3.913, -17.69], [-8.505, 8.183, -17.68], [-4.254, 6.754, -17.654], [-4.274, 2.529, -17.596], [-0.032, 5.366, -17.595], [-0.011, 1.065, -17.521], [-10.078, 5.989, -16.849], [-6.937, 6.107, -16.831], [-11.178, 3.278, -16.804], [-5.811, 0.312, -16.757], [-1.585, 3.168, -16.71], [-2.722, 0.452, -16.688], [-2.173, 6.099, -15.881], [-8.503, 1.794, -15.806], [-6.402, 3.229, -15.784], [-10.605, 0.371, -15.763], [-4.285, 4.668, -15.646], [-0.023, 7.467, -15.282], [-8.945, 4.563, -14.837], [-8.007, 7.539, -14.787], [-12.288, 4.723, -14.724], [-4.728, 7.397, -14.704], [-3.917, 1.88, -14.638], [-0.375, 1.833, -14.607], [-10.372, 6.642, -14.467], [-10.605, 2.616, -14.432], [-6.5, 5.468, -14.416], [-6.388, 1.018, -14.41], [-2.107, 3.87, -14.388], [-2.273, 8.32, -14.32], [-2.322, 6.03, -13.128], [-12.68, 6.273, -12.852], [-4.477, 3.576, -12.303], [-12.546, 0.342, -12.132], [-8.333, 8.253, -12.075], [-8.636, 4.283, -12.054], [-4.17, 0.402, -11.994], [-0.031, 3.523, -11.951], [-2.301, 4.346, -10.718], [-6.427, 4.212, -10.579], [-1.991, 8.48, -10.551], [-10.473, 0.042, -10.518], [-6.283, 0.035, -10.432], [-10.7, 4.192, -10.403], [-10.638, 6.399, -8.963], [-10.594, 2.096, -8.893], [-6.351, 6.343, -8.966], [-6.385, 2.16, -8.924], [-2.126, 6.377, -8.965], [-2.143, 2.148, -9.0], [-8.495, 6.372, -7.501], [-8.495, 2.124, -7.501], [-4.247, 6.372, -7.501], [-4.247, 2.124, -7.501], [0.0, 6.372, -7.501], [0.0, 2.124, -7.501], [-8.495, 8.496, -6.048], [-8.495, 4.248, -6.048], [-4.247, 8.496, -6.048], [-4.247, 4.248, -6.048], [0.0, 0.0, -6.048], [0.0, 4.248, -6.048], [-10.618, 8.496, -4.501], [-10.618, 4.248, -4.501], [-6.371, 8.496, -4.501], [-6.371, 4.248, -4.501], [-2.124, 8.496, -4.501], [-2.124, 4.248, -4.501], [-10.618, 6.372, -2.952], [-10.618, 2.124, -2.952], [-6.371, 6.372, -2.952], [-6.371, 2.124, -2.952], [-2.124, 6.372, -2.952], [-2.124, 2.124, -2.952], [-8.495, 6.372, -1.5], [-8.495, 2.124, -1.5], [-4.247, 6.372, -1.5], [-4.247, 2.124, -1.5], [0.0, 6.372, -1.5], [0.0, 2.124, -1.5], [-8.495, 8.496, -0.047], [-8.495, 4.248, -0.047], [-4.247, 8.496, -0.047], [-4.247, 4.248, -0.047], [0.0, 0.0, -0.047], [0.0, 4.248, -0.047], [-10.618, 8.496, 1.5], [-10.618, 4.248, 1.5], [-6.371, 8.496, 1.5], [-6.371, 4.248, 1.5], [-2.124, 8.496, 1.5], [-2.124, 4.248, 1.5], [-10.618, 6.372, 3.048], [-10.618, 2.124, 3.048], [-6.371, 6.372, 3.048], [-6.371, 2.124, 3.048], [-2.124, 6.372, 3.048], [-2.124, 2.124, 3.048], [-8.495, 6.372, 4.501], [-8.495, 2.124, 4.501], [-4.247, 6.372, 4.501], [-4.247, 2.124, 4.501], [0.0, 6.372, 4.501], [0.0, 2.124, 4.501], [-8.495, 8.496, 5.954], [-8.495, 4.248, 5.954], [-4.247, 8.496, 5.954], [-4.247, 4.248, 5.954], [0.0, 0.0, 5.954], [0.0, 4.248, 5.954], [-10.618, 8.496, 7.501], [-10.618, 4.248, 7.501], [-6.371, 8.496, 7.501], [-6.371, 4.248, 7.501], [-2.124, 8.496, 7.501], [-2.124, 4.248, 7.501], [-10.595, 6.357, 9.012], [-10.604, 2.138, 9.021], [-6.374, 6.368, 9.061], [-6.387, 2.122, 9.074], [-2.162, 6.384, 9.028], [-2.141, 2.118, 9.046], [-0.004, 6.362, 10.376], [-12.733, 2.14, 10.47], [-8.498, 6.306, 10.534], [-8.514, 2.227, 10.559], [-4.257, 6.431, 10.582], [-4.253, 2.002, 10.596], [-8.784, 0.033, 11.851], [-12.533, 8.472, 11.876], [-4.099, 4.203, 11.894], [-12.736, 4.261, 11.937], [-8.726, 4.337, 12.24], [-4.115, 8.422, 12.311], [-6.529, 0.259, 13.926], [-6.302, 4.472, 13.921], [-1.918, 7.208, 13.988], [-10.691, 5.975, 14.026], [-2.052, 3.055, 14.009], [-10.564, 1.57, 14.248], [-4.653, 2.253, 14.472], [-8.112, 2.443, 14.504], [-3.742, 5.26, 14.588], [-9.018, 7.966, 14.628], [-0.401, 5.063, 14.635], [-12.205, 8.133, 14.654], [-4.218, 8.02, 15.401], [-8.484, 5.178, 15.534], [-6.361, 6.606, 15.601], [-10.591, 3.752, 15.646], [-12.689, 2.325, 15.654], [-2.073, 0.911, 15.646], [-5.783, 3.677, 16.412], [-6.902, 1.008, 16.464], [-2.671, 3.811, 16.488], [-1.555, 6.532, 16.561], [-11.145, 6.635, 16.6], [-10.026, 0.875, 16.62], [-4.217, 1.616, 17.374], [-4.252, 5.891, 17.385], [-8.457, 3.068, 17.429], [-8.437, 7.288, 17.438], [-12.713, 4.456, 17.464], [-12.724, 0.212, 17.492], [-6.846, 5.173, 18.323], [-2.637, 8.013, 18.323], [-11.111, 2.357, 18.386], [-10.053, 5.162, 18.351], [-5.827, 8.005, 18.316], [-1.601, 2.334, 18.347], [-6.33, 2.338, 19.223], [-2.125, 5.175, 19.255], [-10.576, 7.997, 19.297], [-4.224, 3.743, 19.259], [-12.714, 6.574, 19.333], [-8.45, 0.933, 19.313], [-8.964, 3.754, 20.213], [-4.733, 6.582, 20.169], [-0.467, 0.919, 20.226], [-7.956, 6.59, 20.201], [-3.706, 0.918, 20.184], [-12.21, 3.752, 20.227], [-6.334, 0.217, 21.129], [-2.098, 3.044, 21.141], [-10.58, 5.873, 21.158], [-6.335, 4.457, 21.122], [-2.096, 7.29, 21.139], [-10.58, 1.631, 21.168], [-4.726, 2.343, 22.083], [-0.485, 5.169, 22.097], [-8.968, 8.002, 22.108], [-7.947, 2.328, 22.108], [-3.717, 5.168, 22.085], [-12.196, 7.997, 22.104], [-4.22, 8.003, 22.954], [-12.696, 2.343, 23.014], [-8.462, 5.155, 22.976], [-2.074, 0.917, 23.012], [-10.578, 3.761, 23.059], [-6.347, 6.576, 22.999], [-6.877, 0.955, 23.96], [-2.605, 3.759, 23.935], [-11.105, 6.58, 23.942], [-5.813, 3.732, 23.943], [-1.561, 6.56, 23.95], [-10.075, 0.934, 23.957]]}, "structure_relaxed_in_r2scan": {"lattice_angstrom": [[0.0, 8.496, 0.0], [-12.742, 0.0, 0.0], [4.298, 1.91, 42.681]], "species": ["Ga", "Ga", "Ga", "Ga", "Ga", "Ga", "Nb", "Nb", "Nb", "Nb", "Nb", "Nb", "Nb", "Nb", "Nb", "Nb", "Nb", "Nb", "Nb", "Nb", "Nb", "Nb", "Nb", "Nb", "P", "P", "P", "P", "P", "P", "Nb", "P", "In", "In", "In", "In", "In", "In", "As", "As", "As", "As", "As", "As", "In", "In", "In", "In", "In", "In", "P", "P", "P", "P", "P", "P", "In", "In", "In", "In", "In", "In", "As", "As", "As", "As", "As", "As", "In", "In", "In", "In", "In", "In", "P", "P", "P", "P", "P", "P", "In", "In", "In", "In", "In", "In", "As", "As", "As", "As", "As", "As", "In", "In", "In", "In", "In", "In", "P", "P", "P", "P", "P", "P", "In", "In", "In", "In", "In", "In", "As", "As", "As", "As", "As", "As", "In", "In", "In", "In", "In", "In", "P", "P", "P", "P", "P", "P", "In", "In", "In", "In", "In", "In", "As", "As", "As", "As", "As", "P", "Nb", "Nb", "Nb", "Nb", "Nb", "Nb", "Nb", "Nb", "Nb", "Nb", "Nb", "Nb", "Nb", "Nb", "Nb", "Nb", "Nb", "Nb", "Ga", "Ga", "Ga", "Ga", "Ga", "Ga", "Nb", "Nb", "Nb", "Nb", "Nb", "Nb", "Nb", "Nb", "Nb", "Nb", "Nb", "Nb", "Nb", "Nb", "Nb", "Nb", "Nb", "Nb", "Ga", "Ga", "Ga", "Ga", "Ga", "Ga", "Nb", "Nb", "Nb", "Nb", "Nb", "Nb", "Nb", "Nb", "Nb", "Nb", "Nb", "Nb", "Nb", "Nb", "Nb", "Nb", "Nb", "Nb"], "cartesian_positions_angstrom": [[-8.47, 3.934, -17.741], [-8.531, 8.21, -17.736], [-4.235, 6.772, -17.737], [-4.285, 2.54, -17.663], [-0.04, 5.401, -17.683], [0.031, 1.113, -17.634], [-10.072, 5.985, -16.888], [-6.944, 6.156, -16.877], [-11.176, 3.339, -16.856], [-5.781, 0.319, -16.815], [-1.567, 3.183, -16.753], [-2.675, 0.499, -16.754], [-2.172, 6.093, -15.944], [-8.485, 1.81, -15.827], [-6.399, 3.243, -15.778], [-10.621, 0.422, -15.753], [-4.288, 4.673, -15.724], [-0.029, 7.492, -15.418], [-8.902, 4.583, -14.84], [-8.009, 7.548, -14.735], [-12.283, 4.758, -14.775], [-4.719, 7.406, -14.721], [-3.884, 1.906, -14.66], [-0.372, 1.856, -14.58], [-10.368, 6.668, -14.562], [-10.628, 2.68, -14.526], [-6.48, 5.507, -14.502], [-6.342, 0.993, -14.496], [-2.123, 3.906, -14.44], [-2.264, 8.335, -14.403], [-2.328, 6.07, -13.176], [-12.667, 6.301, -12.886], [-4.453, 3.342, -12.215], [-12.532, 0.346, -12.16], [-8.363, 8.175, -12.005], [-8.61, 4.288, -12.055], [-4.252, -0.021, -12.046], [-0.064, 3.529, -12.007], [-2.319, 4.332, -10.725], [-6.392, 4.222, -10.581], [-2.006, 8.465, -10.596], [-10.505, 0.044, -10.488], [-6.31, 0.039, -10.398], [-10.724, 4.202, -10.445], [-10.642, 6.382, -8.969], [-10.593, 2.124, -8.904], [-6.35, 6.347, -8.963], [-6.388, 2.182, -8.923], [-2.122, 6.38, -8.987], [-2.15, 2.132, -9.031], [-8.495, 6.372, -7.501], [-8.495, 2.124, -7.501], [-4.247, 6.372, -7.501], [-4.247, 2.124, -7.501], [0.0, 6.372, -7.501], [0.0, 2.124, -7.501], [-8.495, 8.496, -6.048], [-8.495, 4.248, -6.048], [-4.247, 8.496, -6.048], [-4.247, 4.248, -6.048], [0.0, 0.0, -6.048], [0.0, 4.248, -6.048], [-10.618, 8.496, -4.501], [-10.618, 4.248, -4.501], [-6.371, 8.496, -4.501], [-6.371, 4.248, -4.501], [-2.124, 8.496, -4.501], [-2.124, 4.248, -4.501], [-10.618, 6.372, -2.952], [-10.618, 2.124, -2.952], [-6.371, 6.372, -2.952], [-6.371, 2.124, -2.952], [-2.124, 6.372, -2.952], [-2.124, 2.124, -2.952], [-8.495, 6.372, -1.5], [-8.495, 2.124, -1.5], [-4.247, 6.372, -1.5], [-4.247, 2.124, -1.5], [0.0, 6.372, -1.5], [0.0, 2.124, -1.5], [-8.495, 8.496, -0.047], [-8.495, 4.248, -0.047], [-4.247, 8.496, -0.047], [-4.247, 4.248, -0.047], [0.0, 0.0, -0.047], [0.0, 4.248, -0.047], [-10.618, 8.496, 1.5], [-10.618, 4.248, 1.5], [-6.371, 8.496, 1.5], [-6.371, 4.248, 1.5], [-2.124, 8.496, 1.5], [-2.124, 4.248, 1.5], [-10.618, 6.372, 3.048], [-10.618, 2.124, 3.048], [-6.371, 6.372, 3.048], [-6.371, 2.124, 3.048], [-2.124, 6.372, 3.048], [-2.124, 2.124, 3.048], [-8.495, 6.372, 4.501], [-8.495, 2.124, 4.501], [-4.247, 6.372, 4.501], [-4.247, 2.124, 4.501], [0.0, 6.372, 4.501], [0.0, 2.124, 4.501], [-8.495, 8.496, 5.954], [-8.495, 4.248, 5.954], [-4.247, 8.496, 5.954], [-4.247, 4.248, 5.954], [0.0, 0.0, 5.954], [0.0, 4.248, 5.954], [-10.618, 8.496, 7.501], [-10.618, 4.248, 7.501], [-6.371, 8.496, 7.501], [-6.371, 4.248, 7.501], [-2.124, 8.496, 7.501], [-2.124, 4.248, 7.501], [-10.596, 6.354, 9.023], [-10.595, 2.139, 9.039], [-6.358, 6.37, 9.047], [-6.354, 2.12, 9.088], [-2.15, 6.388, 9.034], [-2.148, 2.118, 9.065], [0.001, 6.399, 10.392], [-12.734, 2.161, 10.475], [-8.472, 6.254, 10.51], [-8.489, 2.171, 10.547], [-4.263, 6.492, 10.559], [-4.244, 2.043, 10.637], [-8.76, -0.038, 11.835], [-12.51, 8.51, 11.896], [-4.086, 4.283, 11.887], [-12.783, 4.295, 11.937], [-8.611, 4.296, 12.233], [-4.137, 8.422, 12.374], [-6.559, 0.256, 14.017], [-6.242, 4.427, 14.022], [-1.897, 7.179, 14.078], [-10.716, 5.953, 14.13], [-2.118, 3.017, 14.127], [-10.521, 1.565, 14.349], [-4.66, 2.183, 14.461], [-8.11, 2.449, 14.501], [-3.709, 5.244, 14.567], [-9.047, 7.958, 14.579], [-0.392, 4.987, 14.656], [-12.199, 8.147, 14.662], [-4.213, 7.992, 15.466], [-8.485, 5.181, 15.56], [-6.344, 6.579, 15.69], [-10.574, 3.726, 15.749], [-12.686, 2.299, 15.658], [-2.079, 0.889, 15.752], [-5.772, 3.635, 16.487], [-6.914, 1.014, 16.52], [-2.684, 3.811, 16.572], [-1.517, 6.484, 16.605], [-11.186, 6.625, 16.659], [-10.006, 0.83, 16.679], [-4.203, 1.598, 17.481], [-4.26, 5.872, 17.489], [-8.479, 3.051, 17.514], [-8.422, 7.27, 17.53], [-12.694, 4.424, 17.546], [-12.725, 0.202, 17.57], [-6.848, 5.149, 18.42], [-2.616, 7.974, 18.412], [-11.102, 2.319, 18.48], [-10.039, 5.176, 18.442], [-5.825, 7.997, 18.416], [-1.576, 2.331, 18.442], [-6.342, 2.338, 19.267], [-2.127, 5.164, 19.302], [-10.578, 8.009, 19.352], [-4.204, 3.722, 19.397], [-12.688, 6.542, 19.453], [-8.426, 0.908, 19.436], [-9.0, 3.742, 20.287], [-4.739, 6.575, 20.272], [-0.49, 0.895, 20.306], [-7.939, 6.566, 20.291], [-3.692, 0.887, 20.258], [-12.2, 3.744, 20.302], [-6.334, 0.204, 21.24], [-2.094, 3.036, 21.241], [-10.573, 5.865, 21.259], [-6.334, 4.441, 21.227], [-2.083, 7.268, 21.239], [-10.577, 1.619, 21.268], [-4.725, 2.327, 22.178], [-0.464, 5.161, 22.218], [-8.95, 7.996, 22.222], [-7.917, 2.319, 22.219], [-3.703, 5.164, 22.199], [-12.177, 7.992, 22.189], [-4.213, 7.989, 23.03], [-12.717, 2.353, 23.074], [-8.482, 5.167, 23.058], [-2.064, 0.885, 23.148], [-10.552, 3.731, 23.197], [-6.327, 6.544, 23.15], [-6.87, 0.932, 24.061], [-2.621, 3.713, 24.039], [-11.122, 6.535, 24.062], [-5.792, 3.742, 24.043], [-1.56, 6.535, 24.061], [-10.042, 0.949, 24.067]]}}], "notes_on_the_results": {"notes": ["in cell 1 the two interfaces together are rich in the semiconductor's anions, as the search could choose among a face's endings and add atoms; a real contact with fewer to draw on could have another barrier", "at electron barriers under 0.10 eV the Fermi level is inside r²SCAN's own conduction band, whose electrons may hold the barrier up", "a negative interface energy may mean that the two crystals gain by reacting, or may come from where a free chemical potential was put in its range. The barrier is that of the arrangements found, and another search could give a different one", "the search could add or remove atoms at the chemical potentials given, as if from a reservoir, and the interface energy includes what that gained; had the two crystals been their only source, with pure elements left over or the alloy's proportions shifted, the same cells would give 0.18 J/m², or less if those elements reacted in turn", "along (001) this ordered alloy is a stack of pure planes, and the search tried only three of each face's four endings, so which parent compound's layer meets the contact, and a surplus of up to a plane, may come from that limit or from only a slight preference"]}, "run_times": ["structure search with the learned potential PET-MAD (206 atoms): 753 s on 16 vCPUs (Intel Xeon).", "r²SCAN relaxation in our DFT code (206 atoms): 651 s on 60 vCPUs (AMD EPYC).", "r²SCAN single point in our DFT code (206 atoms): 629 s on 60 vCPUs (AMD EPYC)."]}